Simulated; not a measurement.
{"formula": "Ni2Pt3Au", "space_group": "P4/mmm", "property": "optical response and colour of a metal", "method": {"name": "r²SCAN", "program": "dft", "known_error": "In our tests on 21 metals, its reflectance near 633 nm missed the measured one by 4 percentage points in the median, but by 19 to 28 in copper, TiN and AuAl₂, and in an earlier test by 38 in VN."}, "notes": ["The spectrum is that of independent particles, without local fields or spin–orbit coupling. The free electrons' damping isn't calculated, but taken as 0.1 eV. The transitions between bands are smeared by 0.1 eV, and their lifetimes, which would smooth peaks and dips, are left out.", "A reflectance is a flat surface's at normal incidence, and the colour is that of its mirror reflection in daylight. They and ε are means over polarisations. The film is free-standing and has that mean ε, and the sunlight is AM1.5G. The sphere is far smaller than the wavelength, and a value for a range is a mean over photon energy.", "These are the figures of the magnetic order that is given, and can change much with that order. The plasma energy and colour can be far off if the moments are false.", "The lowest plasmon is taken as the first energy at which ε₁ rises through zero with an ε₂ under 2, or under 5 if that zero is sharp.", "The remaining notes are on the crystal's structure and ground state.", "r²SCAN can give a metal moments that are too large, or that the real one lacks, and can choose the wrong order."], "structure": {"cell": {"a": 2.758, "c": 11.222}, "sites": [["Ni", "2g", 0, 0, 0.1566], ["Pt", "1c", 0.5, 0.5, 0], ["Pt", "2h", 0.5, 0.5, 0.3076], ["Au", "1b", 0, 0, 0.5]], "relaxed_in": "r²SCAN", "starting_structure": "a calculated one from the Alexandria database"}, "values": {"unscreened_plasma_energy_of_free_electrons_eV": 6.43, "least_unscreened_plasma_energy_over_polarisations_eV": 5.79, "polarisation_of_plasmon_and_onset": "across c", "lowest_plasmon_eV": null, "interband_onset_eV": null, "reflectance_percent": {"450 nm": 64, "550 nm": 67, "633 nm": 69, "650 nm": 69}, "permittivity_at_633_nm": {"ε1": -13, "ε2": 21}, "interband_ε2": {"0.5 eV": 101, "0.75 eV": 58, "1 eV": 46, "1.25 eV": 33, "1.5 eV": 27, "2 eV": 20, "3 eV": 11, "5 eV": 5.0}, "plasmonic_quality_−ε1/ε2_at_633_nm": 0.63, "colour_CIELAB": {"L*": 85, "a*": 0, "b*": 2, "C*": 2}, "sunlight_absorbed_by_an_opaque_piece_percent": 27, "daylight_through_a_10_nm_film_percent": 20, "width_of_hyperbolic_range_eV": 0.0, "absorption_of_a_small_sphere_in_water_um2_per_um3": {"400 to 700 nm": 15, "700 to 1350 nm": 3.2}, "mean_interband_ε2_from_800_to_2500_nm": 48}, "ground_state": {"method": "r²SCAN", "program": "dft", "energy_above_hull_meV_per_atom": 34, "magnetic_order": "ferromagnetic"}, "notes_on_the_results": {"notes": ["The free electrons' plasma energy is 6.43 eV (6.7 across c and 5.8 along c). The plasmon is given for light polarised across c, where the crystal conducts best. That polarisation's ε₁ first rises through zero at 5.78 eV, but with an ε₂ of 4.5 that is too damped to count as a plasmon. With such a loss a zero counts only if its width is under a fifth of its energy, and this one's width is 4.24 eV. That polarisation has no plasmon up to 24 eV.", "For light polarised across c, the ε₂ of the transitions between bands is already over 1 at 0.3 eV, the lowest energy that is looked at, so no onset is given.", "The absorption of a small sphere of it in water has no strong, clear peak between 0.5 and 5 eV, but rises to 97 μm² per μm³ by 5 eV. The sphere's plasmon needs ε₁ near −3.5 and a small ε₂.", "From 6.46 eV to 7.29 eV, ε₁ is negative for one polarisation and positive for another, and that is the widest of several such stretches. But to count as hyperbolic it has to be larger in size than ε₂ in both, and no such range is 0.05 eV wide. Within that stretch it comes nearest at 6.72 eV, where ε is −0.34 + 5.0i across c and 0.70 + 4.8i along c."]}, "run_times": {"this_property": ["r²SCAN single point with independent-particle optics (6 atoms, 1,296 k-points, 324-point k-mesh for the optics, 111 bands, k·p interpolation between the k-points, spin-polarised): 2.3 min on 4 vCPUs (AMD EPYC)."]}}